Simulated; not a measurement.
{"formula": "Rb3U3NpS8", "space_group": "R-3m", "property": "magnetic ground state among collinear orders", "method": {"name": "r²SCAN+rVV10", "program": "dft", "known_error": "On compounds of Ce, Yb and the actinides in our tests, it told rightly whether a magnet has a net moment or is an antiferromagnet in 29 of 41, and gave moments to 30 of 43 that have no magnetic order."}, "notes": ["The moments are spins alone, and a site's is that within a sphere whose radius is about 0.4 of its atom's shortest bond.", "A label such as S1 counts that element's sites, in the structure's order.", "The values with spin–orbit coupling rest on a further run, with no atom moved and the spins started along c. All the others leave it out. A small change in an actinide's spin doesn't show that the coupling matters little.", "The polarisation is averaged over about 0.1 eV.", "A partly filled 5f shell has several states in r²SCAN, and a calculation can end in one that is up to 0.1 eV per atom above the lowest, with another gap and another ranking of the magnetic orders.", "The moments on uranium and neptunium are the spins alone, without the orbital moment, which opposes the spin and is usually as large or larger. The real moments on uranium and neptunium, and their order, may be quite different, or they may vanish.", "r²SCAN+rVV10 can give a metal moments that are too large, or that the real one lacks, and can choose the wrong order."], "caution": "Some of these results are doubtful; see the notes after them.", "values": {"magnetic_order": "ferromagnetic", "kind_of_order_is_decided_in_this_method": false, "net_moment_μB_per_formula_unit": 12.0, "magnetisation_T": 0.31, "site_moments_μB": {"U": 2.38, "Np": 3.58, "S1": -0.04, "S2": -0.05}, "spin_polarisation_at_fermi_level_percent": 100, "whole_band_gap_of_the_insulating_spin_eV": 3.22, "with_spin_orbit": {"sizes_of_spin_moments_μB": {"U": 2.26, "Np": 3.37}, "net_spin_moment_μB_per_formula_unit": 11.53}, "without_it_on_the_same_k_points": {"sizes_of_spin_moments_μB": {"U": 2.38, "Np": 3.58}, "net_spin_moment_μB_per_formula_unit": 12.0}, "list_of_orders": [{"order": "spins opposed in none of the U–U pairs at 4.10 Å, none of the Np–U pairs at 4.10 Å and half of the U–U pairs at 8.04 Å", "energy_meV_per_magnetic_atom": 0.0}, {"order": "parallel spins", "energy_meV_per_magnetic_atom": 0}, {"order": "spins opposed in none of the U–U pairs at 4.10 Å, none of the Np–U pairs at 4.10 Å and all of the U–U pairs at 8.04 Å", "energy_meV_per_magnetic_atom": 0.0}, {"order": "Np opposed to U (spins opposed in none of the U–U pairs at 4.10 Å, all of the Np–U pairs at 4.10 Å and none of the U–U pairs at 8.04 Å)", "energy_meV_per_magnetic_atom": 146}]}, "structure": {"cell": {"a": 8.209, "c": 23.037}, "sites": [["Rb", "9d", 0.5, 0, 0.5], ["U", "9e", 0.5, 0, 0], ["Np", "3a", 0, 0, 0], ["S", "6c", 0, 0, 0.2683], ["S", "18h", 0.1654, 0.8346, 0.6029]], "relaxed_in": "r²SCAN+rVV10", "starting_structure": "a calculated one from the Alexandria database"}, "ground_state": {"method": "r²SCAN+rVV10", "program": "dft", "energy_above_hull_meV_per_atom": 8}, "notes_on_the_results": {"notes": ["By their coarse meshes of k-points, the list's energies can be several meV off.", "The magnetic order is undecided, since the lowest states are too close to rank with confidence. One of them has opposed spins and no net moment, and the values are for another.", "This is the lowest state found from ten collinear starts. The list's distances and energies, per U or Np atom, are from rougher runs with fewer k-points, on the structure relaxed from parallel spins. With the full k-points, and relaxed only where that promised a gain, the best other state of short period (spins opposed in none of the U–U pairs at 4.10 Å, none of Np–U at 4.10 Å and all of U–U at 8.04 Å) lies 0.1 meV per U or Np atom higher. An order that turns over less often, as with two layers up and two down, or unevenly, as with one spin in four, lies closer to parallel spins, at +0.1 meV per U or Np atom with the full k-points, but isn't counted as the best other state. The list leaves out further states, from +66 up.", "It is a half-metal, with its gap in the minority spin. r²SCAN puts the filled 5f levels of uranium and neptunium too high and the empty ones too low, which can close a gap, and then makes its magnetic order and spin polarisation unreliable.", "Spin–orbit coupling takes the ground state's density of states at the Fermi level from 0.24 to 0.49 per eV per atom."]}}